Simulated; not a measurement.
{"formula": "Ta2MoFe", "space_group": "P4/mmm", "property": "magnetocrystalline anisotropy and orbital moments", "method": {"name": "r²SCAN with spin–orbit coupling, in the projected form, by second variation, summed by tetrahedra", "program": "dft", "known_error": "On 20 ferromagnetic metals in our tests, given their measured structures and orders, it had the measured easy direction for 16 and the anisotropy constant within a factor of two for 10, but another order can reverse its sign. r²SCAN has no unique form for spins that can tilt. On 60 random magnets with small cells, in the DFT code but with smearing, older PAW data and coarser k-meshes, the spin–orbit part in its multicollinear form, which we trust less, differed from the projected form's by a median of 21%, and had the other sign for 6. In the projected form, second variation came within 10% of self-consistent runs for 56 of the 58 of those that had both."}, "notes": ["With so heavy an element, second variation can be a third off a self-consistent result.", "The anisotropy is for 0 K, and includes the dipolar energy. We haven't tested the orbital moments against measurements.", "The remaining notes are on the crystal's structure and ground state.", "r²SCAN puts the magnetic metals Cr, Fe and Co too low in energy beside many of their compounds, so one that has been made can seem unstable, most of all where that element is among its competing phases.", "r²SCAN can give a metal moments that are too large, or that the real one lacks, and can choose the wrong order."], "values": {"anisotropy_constant_MJ_per_m3": 4.89, "anisotropy_energy_meV_per_magnetic_atom": 1.9, "easy_axis": "c", "direction_is_clear_of_the_k_point_error": true, "orbital_moments_μB": {"spins along c": {"Fe": 0.055}, "spins along a": {"Fe": 0.047}}}, "structure": {"cell": {"a": 4.429, "c": 3.163}, "sites": [["Ta", "2e", 0, 0.5, 0.5], ["Mo", "1a", 0, 0, 0], ["Fe", "1c", 0.5, 0.5, 0]], "relaxed_in": "r²SCAN", "starting_structure": "a calculated one from the Alexandria database"}, "ground_state": {"method": "r²SCAN", "program": "dft", "energy_above_hull_meV_per_atom": 55, "magnetic_order": "antiferromagnetic"}, "notes_on_the_results": {"notes": ["In the calculated order, spins are parallel out to 3.16 Å, and opposed in all of the Fe–Fe pairs at 4.43 Å and in all at 5.44 Å. The real crystal's pattern can be another.", "Spin–orbit coupling is added to the collinear state by second variation. In r²SCAN the spin moments within atomic spheres are Fe ±1.50 μB.", "The easy axis is c. Spins at right angles to it, along a, cost 1.89 meV per magnetic atom more, so K = 4.89 MJ/m³, to within about 0.32 from the k-points and how they are summed.", "In meV per magnetic atom, the energy along a less that along c is made of +1.63 from spin–orbit coupling in second variation with smearing, +0.25 from removing the smearing and +0.01 from the dipolar fields between the atoms (without a sample's shape). Half the change in each element's spin–orbit energy is Ta +1.54, Mo −0.22, Fe +0.22. That splits what two elements cause together equally between them, and would add up to the first part if second order were exact.", "Orbital moments are means over a site's atoms, projected on orthogonalised (Löwdin) atomic orbitals, in second variation, and positive where parallel to the atom's spin.", "The dipolar part is summed over the spin density of the run without spin–orbit coupling. It leaves out each atom's field on itself, taking an atom to be all the points that lie nearest to it.", "In its projected form, r²SCAN sees the spin density only along the direction that is being tested, so a tilt of the spins away from that direction has no exchange field.", "The finest k-mesh has 8,748 points. The directions' energies are summed on it by tetrahedra, which have no smearing but converge more slowly with the k-mesh. The density, the spin and orbital moments and the elements' shares have a Gaussian smearing of 0.1 eV. The PAW data and the cutoff, of 561 eV, are the defaults of the DFT code."]}, "run_times": {"this_property": ["r²SCAN single point (8 atoms, 324 k-points, spin-polarised): 36 s on 4 vCPUs (Intel Xeon).", "NumPy and SciPy, dipolar sum over the spin density: 4 s on 4 vCPUs (Intel Xeon).", "r²SCAN single point with force-theorem magnetic anisotropy, continued from the converged state, 2 runs (8 atoms, 324 k-points, spin-polarised): 5.3 min (2,592-point k-mesh for the non-self-consistent bands) and 11 min (8,748-point k-mesh for the non-self-consistent bands) on 4 vCPUs (Intel Xeon).", "Together these used 68 vCPU-minutes."]}}